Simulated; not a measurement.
{"formula": "Mg3Pd", "space_group": "Cmcm", "property": "electric field gradients and quadrupole couplings", "method": {"name": "r²SCAN", "program": "our DFT code", "known_error": "In our tests on 74 crystals, 83 quadrupole couplings of various elements lay typically 10% from the measured ones, and within 25% four times in five, though small ones can be far off."}, "notes": ["The gradients are for atoms at rest. Vzz is the tensor's principal value of largest size. A coupling is the size of eQVzz/h, for the isotope's tabulated quadrupole moment Q (Stone, IAEA, INDC(NDS)-0833, 2021). A site's number counts its element's sites in the structure's order.", "The gradient at Pd is what is left of large parts that cancel. In our repeats of gradients over 0.3 × 10²¹ V/m² that passed our other checks, our DFT code's and VASP's sizes differed by over a quarter at 3 of 36 sites of Pd and 12 of 55 of Pt."], "caution": "Some of these results are doubtful; see the notes after them.", "structure": {"cell": {"a": 3.902, "b": 9.848, "c": 8.205}, "sites": [["Mg", "4c", 0, 0.0531, 0.25], ["Mg", "8f", 0, 0.3531, 0.0614], ["Pd", "4c", 0, 0.7503, 0.25]], "relaxed_in": "r²SCAN", "starting_structure": "a calculated one from the Alexandria database"}, "values": {"sites": {"Mg1": {"Vzz_1e21_V_per_m2": 1.75, "asymmetry": 0.67, "Vzz_axis": "along c", "isotope": "25Mg", "quadrupole_coupling_size_MHz": 8.42, "highest_NQR_line_MHz": 2.35}, "Mg2": {"Vzz_1e21_V_per_m2": 1.01, "asymmetry": 0.86, "Vzz_axis": "at 74° to its shortest bond (to Pd)", "isotope": "25Mg", "quadrupole_coupling_size_MHz": 4.88, "highest_NQR_line_MHz": 1.32}, "Pd": {"Vzz_1e21_V_per_m2": -4.56, "asymmetry": 0.06, "isotope": "105Pd", "quadrupole_coupling_size_MHz": 72.8, "highest_NQR_line_MHz": 21.8}}}, "ground_state": {"method": "r²SCAN", "program": "our DFT code", "energy_above_hull_meV_per_atom": 35, "magnetic_order": "none"}, "notes_on_the_results": {"notes": ["At Pd, a coarser mesh of k-points may change the gradient by up to a quarter, or by 0.04 × 10²¹ V/m² where it is small.", "Where the asymmetry is near 1, Vzz's sign and axis say little.", "The remaining notes are on the crystal's structure and ground state.", "Another structure of this formula, a measured one (COD 8102899) in space group P6_3cm, lies 32 meV per atom below the crystal."]}, "run_times": {"this_property": ["Our DFT code, r²SCAN single point with electric field gradients, 2 runs (8 atoms): 9 s (1,176 k-points) and 12 s (2,520 k-points) on 16 vCPUs (Intel Xeon)."]}}